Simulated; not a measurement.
{"formula": "Sr2InNbO6", "space_group": "P2_1/c", "property": "point defect", "of": {"defect": "Cr on Nb's site"}, "method": {"name": "HSE06 supercell at one k-point, with the atoms held where r²SCAN left them after a search in PBEsol, and corrected for its size", "program": "VASP 6.6.1, with our DFT code for the band gap and the permittivities, and pydefect 0.10.1 for the correction", "known_error": "Twelve levels of V to Ni in five semiconductors, none an oxide or halide, lay 0.2 eV too near the valence band on average and up to 0.75."}, "notes": ["Charges from +2 to −3 were calculated, in a supercell of 80 atoms whose images lie 11.5 Å apart. There, at one mean-value k-point, away from Γ, VASP relaxed 26 defect structures with PBEsol, and then, with r²SCAN, the best at each charge that the defect held. A relaxation stops, often at its first step in the second functional, once it is predicted to gain under 4 meV more in the first or 8 meV in the second, and that gain is counted. One that runs out of steps may have up to 50 meV left. The size correction (after Kumagai and Oba) uses a static permittivity of 23 to 26 by axis.", "Where Cr has a partly filled d or f shell, its levels are less sure, since its structures and spins come from semilocal functionals, and a hybrid too can misplace such a shell.", "Only the nearest neighbours are listed, so longer bonds may be left out.", "In such a compound of Nb, HSE06's gap may be too wide as well as too narrow, and the levels' depths err with it.", "The remaining notes are on the crystal's structure and ground state.", "In a wide-gap oxide of Ti, V, Nb, Ta, Mo or W, the gap in r²SCAN is typically 0 to 15% below the measured edge of absorption, by our tests."], "caution": "Some of these results are doubtful; see the notes after them.", "structure": {"cell": {"a": 5.734, "b": 5.769, "c": 9.947, "beta": 125.29}, "sites": [["Sr", "4e", 0.2435, 0.0303, 0.7496], ["In", "2a", 0, 0, 0], ["Nb", "2d", 0.5, 0, 0.5], ["O", "4e", 0.1909, 0.206, 0.4646], ["O", "4e", 0.2579, 0.7257, 0.4623], ["O", "4e", 0.33, 0.0162, 0.2605]], "relaxed_in": "r²SCAN", "starting_structure": "a measured one from the Crystallography Open Database"}, "values": {"host_band_gap_eV": 5.28, "stable_charges": [1, 0, -1, -2], "further_charges_may_be_stable": true, "transition_levels": [{"charges": "+1/0", "above_valence_band_eV": 0.84, "below_conduction_band_eV": 4.43}, {"charges": "0/-1", "above_valence_band_eV": 1.48, "below_conduction_band_eV": 3.8}, {"charges": "-1/-2", "above_valence_band_eV": 2.52, "below_conduction_band_eV": 2.76}]}, "ground_state": {"method": "r²SCAN", "program": "our DFT code", "energy_above_hull_meV_per_atom": 0, "magnetic_order": "none"}, "notes_on_the_results": {"notes": ["VASP then ran HSE06 on six of the defect's structures and on the perfect cell, with the atoms held. Those are the states that were stable in r²SCAN or might become so, with any other spin that lay lowest in PBEsol but that neither of the two could hold, and the hybrid hasn't tested any other charge. The valence-band top is the perfect cell's highest level, moved by r²SCAN's step from its k-point to the true top, and the gap of 5.3 eV is HSE06's by our DFT code.", "A charge of +2 isn't counted, since in r²SCAN the last carrier at +2 lies on the host, and is repelled by the defect.", "As the Fermi level rises through the gap, the defect's charge seems to go from +2 to +1, then 0, then −1, then −2. (+2/+1) isn't settled, and came out 0.73 eV above the valence-band top and 4.55 eV below the conduction-band bottom. (+1/0) lies 0.84 eV above the valence-band top and 4.43 eV below the conduction-band bottom. (0/−1) lies 1.48 eV above the valence-band top and 3.80 eV below the conduction-band bottom. (−1/−2) lies 2.52 eV above the valence-band top and 2.76 eV below the conduction-band bottom.", "Counting from the valence-band top, the study from r²SCAN's energies, in the same gap, has (+2/+1) at 0.67 eV; (+1/0) at 1.59 eV; (0/−1) at 2.09 eV; (−1/−2) at 2.97 eV. Not all of that study's levels are settled.", "At a charge of +1, it has 6 O at 1.84 to 1.87 Å, where Nb had 6 O at 1.99 Å. At a charge of 0, with one unpaired electron and 89% of the atoms' spin on one Cr, it has 6 O at 1.87 to 1.92 Å, where Nb had 6 O at 1.99 Å. At a charge of +2, with one unpaired electron and 73% of the atoms' spin on one O, it has 6 O at 1.71 to 2.12 Å, where Nb had 6 O at 1.99 Å. At a charge of −1, with two unpaired electrons and 96% of the atoms' spin on one Cr, it has 6 O at 1.93 to 1.96 Å, where Nb had 6 O at 1.99 Å. At a charge of −2, with three unpaired electrons and 98% of the atoms' spin on one Cr, it has 6 O at 2.01 Å, where Nb had 6 O at 1.99 Å.", "At a charge of −3 the run of a structure that isn't among the stable ones in r²SCAN didn't finish soundly, and is left out.", "At a charge of +2, HSE06 leaves a force of 1.2 eV/Å, net of any in the perfect cell, on an atom, so that state might gain up to some tenths of an eV by relaxing.", "The remaining notes are on the crystal's structure and ground state.", "Learned potentials relaxed some other structures of this formula and put them higher, and DFT didn't calculate them, so one may still be lower."]}, "run_times": {"this_property": ["Our DFT code, r²SCAN single point (20 atoms, 36 k-points): 15 s on 4 vCPUs (AMD EPYC).", "Our DFT code, HSE06 single point with band energies (20 atoms, 24 k-points, bands at 5 k-points): 77 s on 16 vCPUs (AMD EPYC).", "Our DFT code, r²SCAN single point with band energies (20 atoms, 64 k-points, bands at 4 k-points): 15 s on 4 vCPUs (AMD EPYC).", "Our DFT code, r²SCAN DFPT Γ-point phonons, permittivity and Born charges with their ground state (20 atoms, 36 k-points, further k-points of its own for the field's response): 1.8 min on 16 vCPUs (Intel Xeon).", "pydefect, finite-size charge corrections, 34 runs: 2 to 4 s each on 4 vCPUs, summing to 80 s.", "Its runs, timed or not, include those on the perfect crystal, and the semilocal search for the defect's structures."]}}